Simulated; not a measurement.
{"formula": "As2O5", "space_group": "P2_12_12_1", "property": "band gap under pressure", "method": {"name": "r²SCAN, from cells of slightly less and more volume with the shape and atoms relaxed, at 0 K", "program": "dft", "known_error": "In our tests of r²SCAN on nine mostly stiff crystals without moments, the gap's dE/d ln V was on average 1.0 eV from the measured one and its dE/dP 7 meV per GPa, though a soft crystal's error per GPa can be many times that."}, "notes": ["The remaining notes are on the crystal's structure and ground state.", "The gap in r²SCAN is typically 20 to 30% too narrow, by our tests."], "structure": {"cell": {"a": 4.643, "b": 8.49, "c": 8.692}, "sites": [["As", "4a", 0.1156, 0.0326, 0.284], ["As", "4a", 0.1221, 0.6528, 0.902], ["O", "4a", 0.0492, 0.0049, 0.4748], ["O", "4a", 0.0965, 0.3161, 0.5408], ["O", "4a", 0.1392, 0.1088, 0.7538], ["O", "4a", 0.1755, 0.52, 0.3306], ["O", "4a", 0.2109, 0.2233, 0.2525]], "relaxed_in": "r²SCAN", "starting_structure": "a measured one from the Crystallography Open Database"}, "values": {"gap_slope_with_pressure_meV_per_GPa": null, "gap_slope_with_log_volume_eV": null, "least_direct_gap_slope_with_log_volume_eV": null, "hydrostatic_bulk_modulus_GPa": null}, "ground_state": {"method": "r²SCAN", "program": "dft", "energy_above_hull_meV_per_atom": 0, "band_gap_eV": 2.52, "magnetic_order": "none"}, "notes_on_the_results": {"notes": ["Under pressure the cell's shape doesn't follow smoothly, so the numbers that follow may be far off, and don't count as results. With 2% less and more volume (steps of 0.02 in ln V), and the shape and atoms relaxed, the pressure changes by +1.86 and −1.84 GPa, which is a bulk modulus of 92.5 GPa. Each 1% of volume changes a by 0.17%, b by 0.69% and c by 0.14%. The r²SCAN gap changes by +233 meV when squeezed and by −235 meV when stretched, so dE/d ln V is −11.71 eV and dE/dP is 126.6 meV per GPa. The least direct gap changes by +239 meV when squeezed and by −235 meV when stretched, so its dE/d ln V is −11.86 eV and its dE/dP is 128.3 meV per GPa."]}, "run_times": {"this_property": ["r²SCAN relaxation in a fixed cell, 8 runs (28 atoms, 108 k-points): from 34 s (4 steps) to 59 s (6 steps) on 16 vCPUs (AMD EPYC), summing to 6.3 min.", "r²SCAN single point with band energies, 3 runs (28 atoms): from 15 s (45 k-points, bands at 39 k-points) to 19 s (24 k-points, bands at 39 k-points) on 16 vCPUs (AMD EPYC), summing to 52 s.", "Together these used 1.9 vCPU-hours."]}}